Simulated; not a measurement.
{"formula": "Sc3Mg3Pt2", "space_group": "P-62m", "property": "plasma frequency and Fermi velocity", "method": {"name": "r²SCAN", "program": "The DFT code and BoltzTraP2 26.3.1", "known_error": "In our tests on 28 metals, its plasma frequencies missed the measured ones by 13% in the median and were mostly too high, most of all in the magnets Fe and FeSn, at 1.7 and 2.6 times the measured."}, "notes": ["BoltzTraP2 interpolated the bands from 720 irreducible k-points. The sums over the Fermi surface are at 300 K, without spin–orbit coupling. The plasma frequency is Drude's, unscreened. All electrons are taken to have one mean free path λ, which isn't calculated. Correlations that make electrons heavier are left out."], "structure": {"cell": {"a": 7.488, "c": 3.365}, "sites": [["Sc", "3f", 0.4287, 0, 0], ["Mg", "3g", 0.7675, 0, 0.5], ["Pt", "2d", "1/3", "2/3", 0.5]], "relaxed_in": "r²SCAN", "starting_structure": "a calculated one, made by putting other elements into a structure from the Materials Project or the Crystallography Open Database and relaxing it with the learned potential PET-OMat"}, "values": {"plasma_frequency_eV": 3.63, "rms_fermi_velocity_1e5_m_per_s": 3.99, "resistivity_times_mean_free_path_1e-16_ohm_m2": 16.0, "lowest_plasma_frequency_eV": 3.26, "highest_plasma_frequency_eV": 3.81, "resistivity_times_mean_free_path_along_best_axis_1e-16_ohm_m2": 14.9, "resistivity_times_mean_free_path_along_worst_axis_1e-16_ohm_m2": 18.8}, "ground_state": {"method": "r²SCAN", "program": "dft", "energy_above_hull_meV_per_atom": 25, "magnetic_order": "none"}, "notes_on_the_results": {"notes": ["The plasma frequency is 3.81 eV in the ab plane and 3.26 along c, with a root mean square of 3.63. On their own k-mesh, these sums have 0.65 states per eV and atom at the Fermi level.", "The resistivity times λ is 14.9 × 10⁻¹⁶ Ω m² in the ab plane and 18.8 along c, with a harmonic mean of 16.0."]}, "run_times": {"this_property": ["r²SCAN single point with band energies, 2 runs (8 atoms, 324 k-points): 18 s (bands at 64 k-points) and 25 s (bands at 132 k-points) on 4 vCPUs (AMD EPYC).", "r²SCAN single point with band energies, 5 runs (8 atoms, 324 k-points): from 13 s (bands at 320 k-points) to 21 s (bands at 720 k-points) on 16 vCPUs (AMD EPYC), summing to 77 s.", "BoltzTraP2, band interpolation and Boltzmann transport, 4 runs (8 atoms, 7 bands): from 5 s (280 irreducible k-points) to 9 s (720 irreducible k-points) on 4 vCPUs, summing to 29 s.", "Together these used 25 vCPU-minutes."]}}